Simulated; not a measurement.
{"step": "Mo(PhEt)2* → Mo(cyclo[C(CHCH3)CHCHCHCHCH])(PhEt)* + H*", "covered_by": "CN*, 8 in the cell, or 4.6 a nm²", "abbreviations": {"PhEt": "ethylbenzene, C8H10"}, "face": "Mo(110)", "about": "Part of a network of reactions for the thermal atomic layer deposition of Mo on itself. The slab was cut from the crystal at rev-vdW-DF2's lattice (a = 3.149 Å), and is 6.7 Å thick, with its lowest 50% of atoms held. In rev-vdW-DF2's tests of this slab with Cl, CO and an adatom, a finer k-mesh than the energies' moved an energy of adsorption by up to 0.03 eV (1.5%), a wider cell (where the site was the same) by 0.02 eV (0.8%), and more held layers by 0.02 eV (0.9%), where the percentages are of those energies' mean size. ", "method": "Plane-wave PAW DFT in our DFT code. rev-vdW-DF2 made the structures and vibrations, from starts that learned potentials proposed, and r²SCAN+rVV10, optB88-vdW and RPBE are single points on those structures. optB88-vdW is close kin to rev-vdW-DF2, so their agreement shows little. RPBE has no dispersion, so it binds large fragments too weakly, to the slab and to each other. A star marks what is adsorbed. Energies are electronic, with no zero-point energy unless they say so. PET-MAD ran with D3 dispersion. The slab is Mo100, with its lowest 50 atoms held, in a cell of 1.75 nm² by 27.5 Å, with a dipole correction. Its k-mesh is 2×2 shifted for structures and 3×3 for energies, which are extrapolated from a Gaussian smearing of 0.2 eV. Each energy had a search for lower electronic states. rev-vdW-DF2's also tested for a magnet, and the other methods have spin only where it found one. In a bond or a structure the slab's atoms are marked (s) and the layer's (l), and z is from the slab's highest atom under the layer alone. Atoms count as bonded within 1.22 times the sum of their covalent radii plus 0.1 Å, and hollows of different stacking aren't told apart. Wavenumbers are with the slab held still, so by the reduced mass the stretch of a bond to one of its atoms is too low, by up to about half where that atom is much the lighter. The layer is held still too, so the stretch of a heavy atom's bond to one of its light atoms can be several times too low. The layer's copies are spectators, and whatever the equation names is added to them. Every structure has that same count, which stay whole on the slab but are arranged anew, and its energy is taken against the layer alone, as its own search arranged it, which needn't be the lowest way. What is added can squeeze the spectators into the rest of a small cell, which can cost more than on a wide face at this coverage. Only a metal atom that is added, bare or in a complex, may bond to spectators, and not if one of its ligands is their like. Any other bond to one counts as another species, and so as another step. Whether such a layer would form, or last at a process's temperature, isn't tested here. Each reactant and product is at its lowest found, in a cell of its own with the whole layer. But Mo(PhEt)2* was sought by landing the free molecule, so a lower form may lie behind a barrier. A path may pass through such a form, and the values still count from the given one.", "the_layer_alone_in_rev-vdW-DF2": {"copies_by_their_bonds": {"C to 3 Mo; N to 3 Mo": 8}}, "search": "The learned potential PET-MAD began 18 scans and 40 guesses with the bonds half made, tried tops in 80 further arrangements of the spectators, and refined the lowest. DFT tried 3 of its lowest paths, and a lower one may exist. Moves between sites, of the spectators too, are taken to be faster than the step.", "known_errors": ["Against 15 barriers of small molecules on Ru, Rh, Ir and NiAl, derived from measurements (three are those of functionals that match molecular beams, one of them RPBE), the mean absolute error was 0.41 eV (46% of the mean size) in rev-vdW-DF2, 0.50 (55%) in r²SCAN+rVV10, 0.35 (39%) in optB88-vdW and 0.16 (18%) in RPBE. On average rev-vdW-DF2 put the 7 from the gas 0.56 eV (77%) too low, the 5 splittings on the surface 0.29 eV (31%) too low and the 3 recombinations 0.28 eV (22%) too high. In rev-vdW-DF2, 29 differences between them of over 0.2 eV (0.87 on average) were 58% off, and 86% had the right sign. So rev-vdW-DF2 missed our pass mark (0.2 eV and 25%, with differences under 50% off and 85% right in sign). RPBE met it. Trends between faces are barely tested. No measured case had a halogen, a precursor or a large ligand, or was on Mo or a silicide.", "In all 26 whole reactions that were checked against tabulated enthalpies (of metal halides, carbonyls and RuO₄), all four methods put the way from the gaseous precursor to the film too far uphill, by a mean 1.6 to 1.9 eV a molecule (47% to 57% of the mean size). Their spread doesn't show this error, and how it's shared among the steps is unknown.", "That check is of clean faces. Among spectators only two values were checked, water's binding among O on Ru and CO's barrier to burning among O on Rh (with 0.44 of a layer, against the measured 0.5), and the mean absolute error was 0.18 eV (20% of the mean size) in rev-vdW-DF2, 0.33 (37%) in r²SCAN+rVV10, 0.18 (21%) in optB88-vdW and 0.27 (30%) in RPBE. These are too few for a pass.", "A lower arrangement may exist. A fragment that is no step's reactant has seldom had such a start.", "Of 161 random states and tops on covered faces, a search twice as long from another seed found one lower by over 0.1 eV for 29 (18%), by 1.12 eV at most, and only a higher one for 25. It found one for 1 of the 2 that had none.", "In 14 random cases with no spin in the narrower cells, VASP's r²SCAN+rVV10 gave the saddles' heights over their two ends within 0.008 eV of this program's on average (1.0% of their mean size), and 0.04 eV at worst."], "outcome": "The top is a saddle that was converged on DFT's forces, with a negative curvature along its mode. DFT relaxations from its two sides gave the structures before and after it. Those could stop at 0.05 eV/Å, so either may be a shelf and no true minimum.", "top_above_the_reactants_eV": {"covered": {"rev-vdW-DF2": 0.53, "r²SCAN+rVV10": 0.48, "optB88-vdW": 0.65, "RPBE": 0.73, "range": "0.25 eV, 42% of their mean size (0.17 eV without RPBE)"}, "clean": {"rev-vdW-DF2": 0.38, "r²SCAN+rVV10": 0.4, "optB88-vdW": 0.44, "RPBE": 0.46}}, "top_above_the_free_molecule_eV": {"covered": {"rev-vdW-DF2": -1.27, "r²SCAN+rVV10": -1.48, "optB88-vdW": -1.11, "RPBE": 1.8, "range": "3.28 eV, 232% of their mean size (0.37 eV without RPBE)", "signs": "differ, but only by RPBE's"}, "clean": {"rev-vdW-DF2": -1.82, "r²SCAN+rVV10": -2.12, "optB88-vdW": -1.66, "RPBE": 0.68}}, "top_above_the_products_eV": {"covered": {"rev-vdW-DF2": 1.04, "r²SCAN+rVV10": 1.11, "optB88-vdW": 1.01, "RPBE": 0.19, "range": "0.92 eV, 110% of their mean size (0.10 eV without RPBE)"}, "clean": {"rev-vdW-DF2": 3.91, "r²SCAN+rVV10": 4.26, "optB88-vdW": 3.65, "RPBE": 2.64}}, "reaction_energy_eV": {"covered": {"rev-vdW-DF2": -0.52, "r²SCAN+rVV10": -0.62, "optB88-vdW": -0.36, "RPBE": 0.54, "range": "1.16 eV, 227% of their mean size (0.26 eV without RPBE)", "signs": "differ, but only by RPBE's"}, "clean": {"rev-vdW-DF2": -3.53, "r²SCAN+rVV10": -3.86, "optB88-vdW": -3.21, "RPBE": -2.18}}, "rise_of_the_top_from_the_clean_face_eV": {"rev-vdW-DF2": 0.55, "r²SCAN+rVV10": 0.64, "optB88-vdW": 0.55, "RPBE": 1.12, "range": "0.57 eV, 80% of their mean size (0.09 eV without RPBE)", "signs": "agree"}, "rates": {"about": "By transition-state theory, at kT/h over the highest in free energy of the top and the two sides, with no tunnelling, diffusion or count of equivalent paths. Where two fragments meet, a constant is per site, and is to be multiplied by both coverages. The adsorbate's atoms vibrate harmonically on a rigid slab, with imaginary modes and those under 50 cm⁻¹ raised to that, which understates the entropy of what is loosely bound. They leave out the layer's own vibrations and the entropy of its arrangements.", "°C": [200, 300, 400], "forward": {"rev-vdW-DF2_zero_point_change_to_the_top_eV": -0.16, "rev-vdW-DF2_prefactor_over_the_top_at_300_°C_per_s": "4.1e+12", "log10_rate_constant_per_s": {"rev-vdW-DF2": [8.6, 9.3, 9.9], "r²SCAN+rVV10": [9.1, 9.8, 10.2], "optB88-vdW": [7.2, 8.2, 8.9], "RPBE": [6.5, 7.6, 8.4], "range": [2.6, 2.2, 1.8], "range_without_RPBE": [1.9, 1.6, 1.3]}}, "backward": {"rev-vdW-DF2_zero_point_change_to_the_top_eV": 0.02, "rev-vdW-DF2_prefactor_over_the_top_at_300_°C_per_s": "1.3e+14", "log10_rate_constant_per_s": {"rev-vdW-DF2": [2.7, 4.7, 6.2], "r²SCAN+rVV10": [2.0, 4.2, 5.7], "optB88-vdW": [3.0, 5.0, 6.4], "RPBE": [11.8, 12.3, 12.6], "range": [9.8, 8.1, 6.9], "range_without_RPBE": [1.0, 0.8, 0.7]}}, "from_the_gas": {"about": "Of an ideal gas that is trapped at every collision, and then either leaves or takes this step, on 15 sites a nm². It assumes a free way to where the path begins, which may be a ready hole in the layer, so the real chance may be orders of magnitude lower.", "collisions_per_site_and_s_at_10_Pa": [4600.0, 4200.0, 3900.0], "log10_chance_per_collision_if_the_way_in_is_free": {"rev-vdW-DF2": [0.0, 0.0, 0.0], "r²SCAN+rVV10": [0.0, 0.0, 0.0], "optB88-vdW": [0.0, 0.0, 0.0], "RPBE": [-23.9, -20.7, -18.4], "range": [23.9, 20.7, 18.4], "range_without_RPBE": [0.0, 0.0, 0.0]}}}, "in_rev-vdW-DF2": {"apart": {"Mo(PhEt)2*": "C to 1 Mo (×2); C to 2 Mo (×2)", "Mo(cyclo[C(CHCH3)CHCHCHCHCH])(PhEt)*": "Mo to 4 Mo; C to 1 Mo (×5); C to 3 Mo; H to 1 Mo; C to 2 Mo (×2); Mo to a spectator's C", "H*": "H to 3 Mo"}, "along_the_path": {"before": {"eV_against_the_top_on_the_structures_mesh": -0.51, "parting_C24–H26_Å": 1.12, "bonded": "C to 1 Mo (×2); C to 2 Mo (×2)"}, "top": {"eV_against_the_top_on_the_structures_mesh": 0.0, "parting_C24–H26_Å": 1.56, "bonded": "C to 1 Mo (×4); H to 2 Mo; C to 2 Mo (×3)"}, "after": {"eV_against_the_top_on_the_structures_mesh": -0.41, "parting_C24–H26_Å": 2.38, "bonded": "C to 1 Mo (×5); H to 3 Mo; C to 2 Mo (×2)"}}, "at_the_top": {"bonds_to_the_slab_Å": {"C24–Mo(s)": [2.57], "H26–Mo(s)": [1.88, 2.09], "C27–Mo(s)": [2.39], "C28–Mo(s)": [2.39], "C30–Mo(s)": [2.54, 2.55], "C32–Mo(s)": [2.46, 2.61], "C34–Mo(s)": [2.34], "C36–Mo(s)": [2.62, 2.65]}, "own_bonds_Å": {"C2–C6": 1.53, "Mo1–C9": 2.29, "C6–C9": 1.51, "Mo1–C10": 2.24, "C9–C10": 1.43, "Mo1–C12": 2.28, "C10–C12": 1.43, "Mo1–C14": 2.3, "C12–C14": 1.41, "Mo1–C16": 2.26, "C14–C16": 1.42, "Mo1–C18": 2.27, "C9–C18": 1.42, "C16–C18": 1.43, "C20–C24": 1.52, "Mo1–C27": 2.33, "C24–C27": 1.46, "Mo1–C28": 2.29, "C27–C28": 1.47, "Mo1–C30": 2.32, "C28–C30": 1.47, "Mo1–C32": 2.31, "C30–C32": 1.49, "Mo1–C34": 2.25, "C32–C34": 1.46, "Mo1–C36": 2.38, "C27–C36": 1.47, "C34–C36": 1.45}, "bader_charge_e": -0.55, "bader_charges_e": {"Mo1": 1.09, "C2": 0.03, "C6": 0.06, "C9": -0.09, "C10": -0.14, "C12": -0.12, "C14": -0.1, "C16": -0.13, "C18": -0.12, "C20": 0.04, "C24": -0.09, "C27": -0.21, "C28": -0.28, "C30": -0.27, "C32": -0.28, "C34": -0.27, "C36": -0.23}, "work_function_eV": {"the_layer_alone": 5.16, "with_it": 3.94}, "wavenumbers_cm-1": "835i 29 42 45 75 78 99 111 114 145 181 193 206 222 227 232 256 289 298 321 328 341 345 367 386 397 419 421 451 465 509 510 531 557 602 604 694 718 739 753 760 772 788 794 818 827 835 850 858 880 893 908 925 947 960 974 977 993 1004 1018 1052 1053 1063 1065 1096 1113 1120 1161 1175 1219 1249 1253 1262 1289 1318 1319 1341 1346 1356 1366 1370 1388 1389 1418 1419 1428 1437 1443 1448 1456 1471 1514 2913 2935 2943 2949 2991 3008 3009 3017 3030 3064 3071 3071 3080 3087 3088 3090 3092 3099 3124", "to_the_nearest_spectators_Å": ["H33–N(l) 2.25", "H22–C(l) 2.58", "H33–N(l) 2.77"], "structure_Å": "Mo1 0.00 0.00 3.86; C2 -3.89 1.24 4.69; H3 -4.30 0.61 5.48; H4 -3.76 0.62 3.79; H5 -4.64 2.01 4.45; C6 -2.58 1.91 5.12; H7 -2.76 2.48 6.04; H8 -2.27 2.65 4.36; C9 -1.41 0.99 5.38; C10 -0.09 1.55 5.47; H11 0.04 2.62 5.36; C12 1.04 0.72 5.76; H13 2.03 1.17 5.85; C14 0.88 -0.68 5.88; H15 1.74 -1.32 6.05; C16 -0.41 -1.27 5.69; H17 -0.53 -2.35 5.74; C18 -1.54 -0.43 5.47; H19 -2.52 -0.89 5.31; C20 3.29 -1.99 3.25; H21 2.64 -2.87 3.18; H22 4.32 -2.32 3.08; H23 3.21 -1.57 4.26; C24 2.91 -0.90 2.26; H25 3.62 -0.06 2.28; H26 3.17 -1.86 1.06; C27 1.53 -0.46 2.17; C28 1.15 0.96 2.13; H29 1.88 1.72 2.43; C30 -0.26 1.34 1.99; H31 -0.55 2.34 2.31; C32 -1.30 0.28 1.97; H33 -2.32 0.53 2.25; C34 -0.92 -1.12 2.14; H35 -1.68 -1.88 2.35; C36 0.48 -1.49 2.06; H37 0.74 -2.52 2.31; Mo(s) 1.93 -1.06 -0.11; Mo(s) 4.62 -1.05 -0.20; Mo(s) 1.02 1.48 -0.20; Mo(s) -1.62 1.45 -0.17; Mo(s) -0.79 -1.09 -0.20; N(l) -2.95 2.42 1.19; C(l) 5.95 -1.97 1.11; N(l) -4.76 -0.19 1.14"}}, "notes": ["Mo(cyclo[C(CHCH3)CHCHCHCHCH])(PhEt)* is bound differently on the clean face (Mo to 4 Mo; C to 1 Mo (×8); C to 2 Mo (×4); C to 3 Mo (×2); H to 1 Mo), so the two faces' values are of unlike states.", "Some of the clean face's values are from a cell of another width.", "In RPBE the reactant lies above the free molecule at this structure, so barriers and rates from that state mean little there."], "doubts": ["The barrier to getting through the layer from the gas has no estimate here, and may be what limits this step.", "Some of these results are doubtful; see the notes after them."], "notes_on_the_results": {"doubts": ["Mo(cyclo[C(CHCH3)CHCHCHCHCH])(PhEt)* on the clean face has a ring that lies on the slab, and holds its Mo by only one carbon, so it's well on the way to splitting."]}, "run_times": ["a search for a fragment's layers with the learned potential PET-MAD (132 atoms): 2,774 s on 16 vCPUs (Intel Xeon).", "anneals by molecular dynamics, and relaxations with a learned potential, and not DFT (116 atoms): 128 s on one shared H100.", "relaxations with a learned potential, and not DFT (116 atoms): 1 s on one shared H100.", "rev-vdW-DF2 relaxation of a slab in our DFT code, 4 runs (116 atoms): 127 to 612 s each on 16 vCPUs (AMD EPYC, Intel Xeon).", "rev-vdW-DF2 single point on a slab in our DFT code, with a search for lower electronic states, 2 runs (116 atoms): 140 to 878 s each on 16 vCPUs (Intel Xeon).", "a search for a fragment's poses with the learned potential PET-MAD (137 atoms): 719 s on 16 vCPUs (AMD EPYC).", "a search for a step's saddles with the learned potential PET-MAD, 2 runs (137 to 153 atoms): 713 to 2,875 s each on 16 vCPUs (AMD EPYC).", "a search for a fragment's poses among spectators with the learned potential PET-MAD (153 atoms): 780 s on 16 vCPUs (AMD EPYC).", "rev-vdW-DF2 search for a saddle and its ends in our DFT code, with the learned potential PET-MAD choosing the steps (153 atoms): 4,460 s on 16 vCPUs (AMD EPYC).", "a run of our DFT code that needed more memory, 2 runs (116 to 153 atoms): 316 to 421 s each on 16 vCPUs (AMD EPYC, Intel Xeon).", "rev-vdW-DF2 single point on a slab in our DFT code, with a search for lower electronic states, 2 runs (116 to 153 atoms): 270 to 640 s each on 32 vCPUs (AMD EPYC, Intel Xeon).", "r²SCAN+rVV10 single point on a slab in our DFT code, with a search for lower electronic states, 2 runs (116 to 153 atoms): 472 to 758 s each on 16 vCPUs (AMD EPYC, Intel Xeon).", "optB88-vdW single point on a slab in our DFT code, with a search for lower electronic states, 2 runs (116 to 153 atoms): 243 to 466 s each on 16 vCPUs (Intel Xeon).", "RPBE single point on a slab in our DFT code, with a search for lower electronic states, 2 runs (116 to 153 atoms): 120 to 135 s each on 16 vCPUs (AMD EPYC).", "rev-vdW-DF2 force constants of an adsorbate by finite differences in our DFT code, 7 runs (153 atoms): 1,215 to 1,720 s each on 16 vCPUs (AMD EPYC, Intel Xeon)."]}